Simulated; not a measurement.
{"formula": "C11H17Br2N3Zn", "space_group": "P-1", "property": "point defect", "of": {"defect": "H vacancy", "site": ["H", "2i", 0.3884, 0.5022, 0.0794]}, "method": {"name": "r²SCAN+rVV10 supercell at one k-point, searched from several starting structures in PBEsol, corrected for its size, and set against HSE06's band edges", "program": "VASP 6.6.1, with our DFT code for the band edges and the permittivity, and pydefect 0.10.1 for the correction"}, "notes": ["The remaining notes are on the crystal's structure and ground state.", "In a crystal of molecules, the gap in r²SCAN+rVV10 was typically 35 to 45% narrower than by G₀W₀ in our tests."], "caution": "Some of these results are doubtful; see the notes after them.", "values": {"stable_charges": null, "transition_levels": null, "formation_energy_with_fermi_level_at_valence_band_top_eV": null, "formation_energy_with_fermi_level_in_mid_gap_eV": null}, "structure": {"cell": {"a": 7.49, "b": 8.925, "c": 11.738, "alpha": 98.19, "beta": 103.92, "gamma": 112.09}, "sites": [["N", "2i", 0.0638, 0.2141, 0.2663], ["N", "2i", 0.0711, 0.9341, 0.3135], ["N", "2i", 0.354, 0.2714, 0.1163], ["H", "2i", 0.0547, 0.6077, 0.7375], ["H", "2i", 0.027, 0.4053, 0.5779], ["H", "2i", 0.0097, 0.3318, 0.0625], ["H", "2i", 0.0686, 0.142, 0.9774], ["H", "2i", 0.1345, 0.5439, 0.1424], ["H", "2i", 0.1944, 0.8367, 0.6809], ["H", "2i", 0.2159, 0.7803, 0.3332], ["H", "2i", 0.2093, 0.4689, 0.3378], ["H", "2i", 0.254, 0.0651, 0.9685], ["H", "2i", 0.2743, 0.254, 0.9274], ["H", "2i", 0.3178, 0.3454, 0.5546], ["H", "2i", 0.3491, 0.0957, 0.6157], ["H", "2i", 0.3396, 0.616, 0.7781], ["H", "2i", 0.3884, 0.5022, 0.0794], ["H", "2i", 0.3826, 0.6118, 0.9336], ["H", "2i", 0.4123, 0.8017, 0.8927], ["H", "2i", 0.4496, 0.5045, 0.2344], ["Zn", "2i", 0.2801, 0.119, 0.2468], ["C", "2i", 0.0486, 0.3011, 0.6058], ["C", "2i", 0.0793, 0.8756, 0.6982], ["C", "2i", 0.0828, 0.0311, 0.6715], ["C", "2i", 0.0882, 0.8021, 0.3458], ["C", "2i", 0.0829, 0.3798, 0.2575], ["C", "2i", 0.1312, 0.4206, 0.1442], ["C", "2i", 0.2095, 0.2672, 0.5923], ["C", "2i", 0.2275, 0.1289, 0.6257], ["C", "2i", 0.2294, 0.1772, 0.9898], ["C", "2i", 0.3388, 0.4326, 0.1447], ["C", "2i", 0.4314, 0.6871, 0.8713], ["Br", "2i", 0.3534, 0.8959, 0.1439], ["Br", "2i", 0.4313, 0.7145, 0.5709]], "relaxed_in": "r²SCAN+rVV10", "starting_structure": "a measured one from the Crystallography Open Database"}, "ground_state": {"method": "r²SCAN+rVV10", "program": "our DFT code", "energy_above_hull_meV_per_atom": 161, "magnetic_order": "none"}, "notes_on_the_results": {"notes": ["Charges from +3 to −1 were calculated, in a supercell of 136 atoms whose images lie 9.2 Å apart. There, at one mean-value k-point, away from Γ, VASP relaxed nine defect structures with PBEsol, and then, with r²SCAN+rVV10, the best at each charge that the defect held. A relaxation stops, often at its first step in the second functional, once it is predicted to gain under 4 meV more in the first or 8 meV in the second, and that gain is counted. One that runs out of steps may have up to 50 meV left. The size correction (after Kumagai and Oba) uses a static permittivity of 3.6 to 4.4 by axis. Of two sites it is on the one that is lowest at a charge of +1, by 0.23 eV in PBEsol. Its other charges were started only there, and on another site its levels may differ. Of the 17 sites that H has, only three were calculated.", "The band edges are HSE06's, by our DFT code, 3.5 eV apart. Aligned by the mean electrostatic potential, HSE06's valence-band top lies 0.60 eV below r²SCAN+rVV10's, and its conduction-band bottom 0.43 eV above r²SCAN+rVV10's, whose gap is 2.50 eV with the supercell's settings. Unless it is said below, a deep level stays put while those edges move, so its depth changes by that edge's shift.", "The defect's levels aren't settled, since at a charge of +3 the whole cell rearranged. Started from the same rearrangement, the perfect supercell gains nothing that matters in PBEsol, so the rearrangement is the defect's own, and reaches too far for this cell.", "The study goes on without counting those runs of the defect, so none of the numbers below is settled. That leaves no calculated state at a charge of +3, though one there may be stable. It may lie far lower, so any formation energy below may be far too high, and any charge beyond those that were calculated is a guess. As the Fermi level rises through the gap, the defect's charge goes from +2 to +1, then 0. (+2/+1) lies 0.25 eV above the valence-band top and 3.29 eV below the conduction-band bottom. (+1/0) isn't settled: at a charge of 0, no state was found that holds its electron, but with a calculated band mass of 6.6 free-electron masses that would be bound too tightly for a hydrogen-like model. It isn't known whether the defect can turn negative.", "At a charge of +1, its nearest C (at first 1.10 Å away) moves about 0.2 Å outwards. At a charge of +2, with one unpaired electron and 64% of the atoms' spin on two N, its nearest C (at first 1.10 Å away) moves about 0.2 Å outwards.", "Formation energy, not settled: 0.63 eV with the Fermi level in mid-gap (−1.39 eV at the valence-band top and 2.14 eV or less at the conduction-band bottom), with a chemical potential, counted from the element at 0 K, of −0.32 eV for H, in equilibrium with elemental C, solid CH₄ from the Materials Project, solid NH₄Br from the Materials Project, solid Zn(NH₃)₂Br₂ (structure by analogy) and solid Zn(NH₃)₂(NH₂)Br from OQMD. By these energies the crystal can't form from Br₂, H₂ and N₂ at 1000 K and 1 bar (−1.08 eV for Br, −0.71 eV for H and −1.03 eV for N), so, of the growths that its competing phases allow, the one that needs the least of those gases is taken, whether or not it is the best. Where the energy is below zero, the defect would form until it had moved the Fermi level. These energies put the crystal 161 meV per atom above its competing phases of other formulas, so it is taken as level with them, which narrows the chemical potentials' range or fixes them.", "At a charge of +2 the defect can capture an electron from the conduction-band bottom, which frees 3.29 eV. Its luminescence isn't settled, since its levels aren't, so these numbers are only for information. The atoms then move, by 6.3 amu^½ Å in mass-weighted distance, and give 0.95 eV to phonons, so the emission peaks at 2.34 eV. Of that relaxation, 0.08 eV is the correction for the cell's size, mostly for the ions' polarisation beyond it. The motion and its forces are only those within the cell. By the forces that set off that motion, the phonons' mean energy is 73 meV, and so the Huang–Rhys factor is 13. That makes the band 0.62 eV wide at half its height in the cold, and 0.66 eV at 300 K. The two states' parabolas cross 1.4 eV up, which is the classical barrier to capture without light. Any error in HSE06's gap passes into these energies.", "At a charge of +3 at least one starting structure didn't settle, or rearranged the whole cell, and is left out. It didn't settle on every site, so a lower one may have been missed. That near the valence-band top, and at so high a charge, (+2/+1) may not lie in the gap at all, given the error of the correction for the cell's size.", "These further numbers aren't settled. A state at a charge of +3 isn't counted, since the whole cell rearranged. If it is counted, then by r²SCAN+rVV10's own states, at +3, +2 and +1, the uncounted state at a charge of +3 misses being stable by 1.68 eV. A carrier in a wide orbital is counted from its band edge there, and moves with it from r²SCAN to HSE06. The energy of so spread a hole depends on the cell. At its one k-point, the perfect crystal's highest filled level lies 0.04 eV below the valence-band top. With a calculated band mass of 6.6 free-electron masses, a hydrogen-like model would bind the electron at a charge of 0 by roughly 5.8 eV, though it doesn't hold for so tight an orbit.", "The remaining notes are on the crystal's structure and ground state.", "Its volume ends 6% smaller than in the measured structure from which it began. The calculation leaves out thermal and zero-point expansion."], "on_the_method": {"known_error": "This sort of defect wasn't checked systematically, but donors' levels deeper than 0.1 eV were 0.4 eV from measured ones on average, and anion vacancies' 0.6 eV; formation energies were 0.5 eV off for Schottky and Frenkel pairs, nearly all in halides, and a like calculation of neutral oxygen vacancies was 0.8 eV off."}}, "run_times": {"this_property": ["Our DFT code, r²SCAN single point, 2 runs (68 atoms): 15 s (18 k-points) and 38 s (60 k-points) on 16 vCPUs.", "Our DFT code, r²SCAN single point with band energies, 4 runs (68 atoms): from 8 s (18 k-points, bands at 15 k-points) to 25 s (40 k-points, bands at 4 k-points) on 16 vCPUs, summing to 67 s.", "Our DFT code, HSE06 single point with band energies (68 atoms, 18 k-points, bands at 2 k-points): 5.5 min on 32 vCPUs (Intel Xeon).", "Our DFT code, r²SCAN DFPT Γ-point phonons, permittivity and Born charges with their ground state (68 atoms, 24 k-points, further k-points of its own for the field's response): 6.7 min on 16 vCPUs (Intel Xeon).", "pydefect, finite-size charge corrections, 12 runs: 2 to 4 s each on 4 vCPUs, summing to 32 s.", "Its runs, timed or not, include those on the perfect crystal, and any on an element, but not those behind its hull of competing phases."]}}